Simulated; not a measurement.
{"property": "how strain changes a hop's barrier", "host": "zircon-type HfSiO4", "formula": "HfSiO4", "defect": "an interstitial Al", "symbol": "Al_i", "method": "Plane-wave PAW DFT, in a supercell of 180 sites with one k-point away from Γ, Gaussian smearing of 0.01 eV and no symmetry, at 0 K and without vibrations, dispersion or spin–orbit coupling. The starts are the lowest form and the highest saddle of the lowest path for long-range travel that a search with elastic bands had found in r²SCAN, without strain and with an older build. r²SCAN relaxed the atoms to 0.005 eV/Å without strain, and to 0.01 at each strain of the series. The saddle, to twice those forces, came from a minimum-mode search that tested its curvature and order once but not its ends, and was mostly followed by relaxations across that mode and our own Newton steps along it. HSE06 and PBEsol each moved the atoms again, without strain. Each method has its own lattice and elastic constants, and its cutoff's middle is 570 eV in r²SCAN, 510 eV in HSE06 and 510 eV in PBEsol. Each relaxed cell was searched for lower electronic states. A strained one starts from the unstrained structure and magnetic order, so another form may come lower under strain. Dipoles come from the stress less the perfect supercell's, averaged over the defect's own symmetry. Charged formation energies have Kumagai and Oba's correction, with r²SCAN's static permittivity and its slope in the strain. Their dipoles take the band edge's own slope, in place of the program's estimated offset. A barrier is a plain difference of energies.", "known_error": "This kind missed its check against measurements. The main methods missed five measured migration volumes, all small, by 93% of their mean size on average. Only one was in a host with a gap, germanium, where r²SCAN has the right sign but over twice the size. No saddle's anisotropy was checked. A migration volume can depend on the supercell's size, mostly in oxides and Ge. In r²SCAN a larger supercell changed 13 of 77 migration volumes by over 10% and 0.5 Å³, with a median of 19% among those. Ten of them were among the 32 in oxides, and two among the five in Ge.", "definitions": "Strain and stress are positive in tension. The conventional cell's a lies along x and its b in the plane of x and y, and tensors are listed as xx, yy, zz, yz, xz and xy. The elastic dipole is minus the formation energy's slope in the strain, with the atoms' chemical potentials fixed. The relaxation volume is that energy's slope in the pressure, where 1 Å³ is 6.24 meV/GPa. It's the crystal's change of volume at a fixed number of sites. An atom's listed neighbours are only its nearest, and may leave out bonds that are over about a tenth longer. A charged defect's values depend on where its electrons go, and have the Fermi level tied to the valence band's top unless they name the conduction band. Where a strain splits either edge, dipoles and slopes take its mean. The barrier is the saddle's energy over the lowest form's, which needn't lie beside it, and leaves out the defect's formation. The migration dipole is the saddle's less the mean over the lowest form's orientations, and a positive migration volume means that pressure raises the barrier. Under biaxial strain the crystal is a film on the named plane with a free face, and under uniaxial stress a bar along the named direction with free sides, both by linear elasticity. Slopes are for the printed orientation under each equivalent plane or direction. The series takes at each sign the one that lowers the energy most, as if the defect could turn, and does so for the form and the saddle separately, so it gives the easiest copy of this hop, which needn't be enough for long-range travel. The barrier's slopes hold only while a strain splits the lowest form's orientations by less than kT.", "notes": ["This charge needn't be the stable one at a given Fermi level.", "Without strain, one such path runs only along one line, or any equivalent one, and the search found none as low that spreads further."], "host_crystal": {"space_group": "I4_1/amd", "a_b_c_Å": {"r²SCAN": [6.581, 6.581, 5.971], "HSE06": [6.591, 6.591, 5.958], "PBEsol": [6.582, 6.582, 5.965]}, "volume_per_atom_Å3": {"r²SCAN": 10.78, "HSE06": 10.78, "PBEsol": 10.77}, "bulk_modulus_GPa": {"r²SCAN": 235, "HSE06": 231, "PBEsol": 226}, "elastic_constants_in_r²SCAN_GPa": {"C11": 448, "C12": 69, "C13": 156, "C33": 501, "C44": 117, "C66": 53}, "band_gap_eV": {"r²SCAN": 5.99, "HSE06": 7.24, "PBEsol": 5.37}, "gap_under_pressure_meV_per_GPa": {"r²SCAN": 24.8, "HSE06": 24.6, "PBEsol": 22.8}}, "lowest_form": {"charge": 3, "net_spin_μB": 0, "structure_in_r²SCAN": {"point_group_within_0.1_Å": "2", "in_words": "One Al lies between the sites, with 6 O at 1.81 to 1.95 Å and 2 Si at 2.50 Å. The host's other largest moves are O by 0.46 Å and O by 0.46 Å.", "nearest_atoms_Å": ["Al 0.00 0.00 0.00", "O -1.77 -0.26 -0.32", "O 1.77 -0.26 0.31", "O -0.38 1.51 1.12", "O 0.38 1.51 -1.12", "O -0.33 -1.29 1.42", "O 0.33 -1.29 -1.42", "Si -1.79 -1.58 0.73", "Si 1.79 -1.58 -0.74"]}, "Bader_charges_and_volumes_in_r²SCAN": "Al +2.59 e and 3.0 Å³; the perfect host's Hf +2.81 e and 9.4 Å³; the perfect host's O -1.53 e and 13.1 Å³; the perfect host's Si +3.32 e and 2.8 Å³", "elastic_dipole_eV": {"r²SCAN": [19.7, 7.3, 11.1, 0.0, -0.8, 0.0], "HSE06": [19.6, 7.0, 11.7, 0.0, -0.8, 0.0], "PBEsol": [18.6, 7.1, 11.3, 0.0, -1.4, 0.0]}, "relaxation_volume_Å3": {"r²SCAN": 8.8, "HSE06": 9.0, "PBEsol": 8.8}, "relaxation_volume_with_the_Fermi_level_at_the_conduction_band_Å3": {"r²SCAN": 20.8, "HSE06": 20.8, "PBEsol": 19.8}}, "saddle": {"charge": 3, "net_spin_μB": 0, "structure_in_r²SCAN": {"point_group_within_0.1_Å": "2", "in_words": "One Al lies between the sites, with 4 O at 1.75 to 1.78 Å and 1 Si at 2.44 Å. The host's other largest moves are Hf by 0.31 Å.", "nearest_atoms_Å": ["Al 0.00 0.00 0.00", "O -0.34 1.65 0.47", "O 1.64 -0.34 -0.48", "O -1.48 -0.34 -0.94", "O -0.35 -1.48 0.93", "Si -1.73 -1.73 -0.01", "Hf 1.95 1.96 0.00"]}, "Bader_charges_and_volumes_in_r²SCAN": "Al +2.57 e and 3.2 Å³", "elastic_dipole_eV": {"r²SCAN": [17.9, 17.9, 12.1, 0.4, -0.4, -0.1], "HSE06": [17.7, 17.7, 12.4, 0.4, -0.4, -0.1], "PBEsol": [17.0, 17.0, 11.6, 0.8, -0.8, -0.2]}, "relaxation_volume_Å3": {"r²SCAN": 11.3, "HSE06": 11.5, "PBEsol": 11.2}, "relaxation_volume_with_the_Fermi_level_at_the_conduction_band_Å3": {"r²SCAN": 23.3, "HSE06": 23.3, "PBEsol": 22.1}}, "hop": {"largest_moves_between_its_ends": "Al by (-0.1, 0.1, 1.5) Å", "barrier_eV": {"r²SCAN": 0.53, "HSE06": 0.54, "PBEsol": 0.53}, "migration_dipole_eV": {"r²SCAN": [4.4, 4.4, 1.0, 0.4, -0.4, -0.1], "HSE06": [4.4, 4.4, 0.6, 0.4, -0.4, -0.1], "PBEsol": [4.1, 4.1, 0.3, 0.8, -0.8, -0.2]}, "migration_volume_Å3": {"r²SCAN": 2.5, "HSE06": 2.5, "PBEsol": 2.3}, "slopes_of_the_barrier": {"meV_per_%_of_biaxial_strain": {"(0 0 1)": {"r²SCAN": -82, "HSE06": -83, "PBEsol": -81}}, "meV_per_%_of_strain_under_uniaxial_stress": {"[1 0 0], [0 1 0]": {"r²SCAN": -39, "HSE06": -40, "PBEsol": -38}}}, "classical_rates_with_an_assumed_prefactor_of_1e13_per_s": {"at_400_°C": {"log10_of_hops_per_s": {"r²SCAN": 9.1, "HSE06": 9.0, "PBEsol": 9.0}, "factor_at_1_GPa_of_pressure": {"r²SCAN": 0.77, "HSE06": 0.77, "PBEsol": 0.78}, "range_of_the_methods_in_decades": 0.1}}}, "agreement_of_the_methods": "Each of the defect's volumes and slopes has 3 methods. Of the 7 that aren't close to zero, they agree on every sign, and their range is a median 4% of the largest size.", "series_in_r²SCAN": {"hydrostatic_pressure": {"volume_change_%": [-1.5, 0.0, 1.5], "pressure_GPa": [3.67, 0.0, -3.39], "lowest_form": {"mean_distance_from_Al_to_its_6_nearest_O_Å": [1.886, 1.892, 1.898]}, "saddle": {"mean_distance_from_Al_to_its_4_nearest_O_Å": [1.762, 1.765, 1.768]}, "barrier_eV": [0.582, 0.527, 0.473]}, "biaxial_strain_on_(0 0 1)": {"strain_%": [-2.0, -1.0, 0.0, 1.0, 2.0], "stress_GPa": [-9.27, -4.41, 0.0, 3.98, 7.53], "volume_change_per_unit_strain": 1.38, "lowest_form": {"mean_distance_from_Al_to_its_6_nearest_O_Å": [1.876, 1.884, 1.892, 1.9, 1.908]}, "saddle": {"mean_distance_from_Al_to_its_4_nearest_O_Å": [1.753, 1.759, 1.765, 1.771, 1.78]}, "barrier_eV": [0.702, 0.611, 0.527, 0.447, 0.37]}, "uniaxial_stress_along_[1 0 0]_unless_another_is_named": {"strain_%": [-1.0, 0.0, 1.0], "stress_GPa": [-4.13, 0.0, 3.83], "volume_change_per_unit_strain": 0.65, "lowest_form": {"direction": ["[0 1 0]", null, "[1 0 0]"], "mean_distance_from_Al_to_its_6_nearest_O_Å": [1.888, 1.892, 1.895]}, "saddle": {"mean_distance_from_Al_to_its_4_nearest_O_Å": [1.762, 1.765, 1.768]}, "barrier_eV": [0.633, 0.527, 0.555]}}, "run_times": ["r²SCAN relaxation and search for lower states of the perfect supercell, in the DFT code (180 atoms): 201 s on 16 vCPUs (AMD EPYC).", "r²SCAN relaxation and search for lower states, in the DFT code (181 atoms): 154 s on 16 vCPUs (AMD EPYC).", "r²SCAN relaxations and searches for lower states under strain of the perfect supercell, in the DFT code, 4 runs (180 atoms): 239 to 641 s each on 16 vCPUs (AMD EPYC).", "r²SCAN relaxations and searches for lower states under strain, in the DFT code (181 atoms): 1,059 s on 16 vCPUs (AMD EPYC).", "r²SCAN saddle search and search for lower states, in the DFT code (181 atoms): 501 s on 16 vCPUs (AMD EPYC).", "r²SCAN saddle searches and searches for lower states under strain, in the DFT code (181 atoms): 1,363 s on 16 vCPUs (AMD EPYC).", "HSE06 relaxation and search for lower states of the perfect supercell, in the DFT code (180 atoms): 38 s on one H200.", "HSE06 relaxation and search for lower states, in the DFT code (181 atoms): 37 s on one H200.", "HSE06 saddle search and search for lower states, in the DFT code (181 atoms): 38 s on one H200.", "PBEsol relaxation and search for lower states of the perfect supercell, in the DFT code (180 atoms): 111 s on 8 vCPUs (AMD EPYC).", "PBEsol relaxation and search for lower states, in the DFT code (181 atoms): 135 s on 8 vCPUs (Intel Xeon).", "PBEsol saddle search and search for lower states, in the DFT code (181 atoms): 140 s on 8 vCPUs (Intel Xeon)."]}